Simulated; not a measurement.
{"material": "amorphous SiO₂ on InGaP₂", "family": "amorphous insulators on silicon, germanium and other cubic channels", "design": {"channel": "InGaP2", "host": "Si", "guest": null, "share": 0.4, "nitrogen": 0}, "what": "band alignment of amorphous SiO₂ and InGaP₂(001), as the mean of 10 stacks", "method": "A stack is periodic, with two abrupt interfaces on InGaP₂(001), and has no native oxide, interlayer, hydrogen or fixed charge. Both of the channel's faces end in Ga and In. The insulator has just enough extra anions to take the electrons of the faces' cut bonds. The channel is an unstrained, ordered cell of eight atoms, and not a random alloy. The insulator was melted and quenched between the faces by the learned potential PET-MAD, with every mass set to 25 u, under restraints that keep the channel whole, its back bonds free of anions, the anions apart and the film unpolarised. Then r²SCAN relaxed it for up to about eight steps at one k-point, with the channel's inner planes held, and lined up the two sides by the potentials at their atoms. The insulator's edges are medians over 6 cells of the glass alone, which PET-MAD quenched and r²SCAN relaxed. They are from PBE0 with 1/ε∞ of exact exchange, in one snapshot of PET-MAD's zero-point and 300 K vibrations. The channel's edges are HSE06's at r²SCAN's lattice, with the valence edge raised as spin–orbit coupling raises r²SCAN's. The code is our DFT code, but for the channel's lattice and spin–orbit shift and the glass's ε∞, which are VASP's. The optical permittivity is from r²SCAN in VASP.", "check_against_measurements": {"summary": "This method failed its check, against internal photoemission from one group on 12 channels and photoemission from seven groups on silicon. Between channels, a change in the insulator's conduction edge over the channel's valence edge was 0.68 eV off (root mean square), where 0.5 was allowed and predicting no change gives 0.70. A change of insulator was 0.69 eV off for electrons, against 0.64, and 0.87 for holes, against 0.92. Without silica, both were about twice as far off as predicting no change. Against internal photoemission, the conduction edges of insulators other than silica lay 0.5 eV too low on silicon, on average, and 0.5 eV too high on germanium. Barriers for holes were 0.7 eV too high on average, and Al₂O₃'s and HfO₂'s on silicon 0.9 to 2.3 eV too high. Nine of the alloy channels weren't compared, SiGe among them. The channel's gap, which the barrier for electrons subtracts, is unchecked, as are the density, the permittivity and the bonds.", "properties": {}}, "caveats": ["The potential feels no long-range field, and it sets where the ions near the interface end up, and so the interface's dipole. Melting eight pairs again in r²SCAN moved their mean barriers by up to 0.7 eV, and the standard errors leave that out.", "A stack has a gap if r²SCAN gives it over 0.3 eV at its one k-point. The others are averaged in, and the mean is unsound if they are the majority.", "By our own rule, a cell is partly crystallised if its cations' strongest Bragg peak is over half a perfect crystal's. Glassy ones have 0.15 to 0.4 of it, and some lie between.", "The hybrid's gaps of these glasses can miss those of real films by about 2 eV either way. Silica's is 9.9 eV against a measured 8.9 (Afanas'ev and Stesmans, 2000)."], "percent_of_stacks_with_a_gap": 90.0, "channel_gap_ev": 1.741, "values": {"electron_barrier_ev": 3.939, "hole_barrier_ev": 4.15, "insulator_gap_ev": 9.83, "density_g_cm3": 2.308, "optical_permittivity": 2.179}, "standard_errors_of_sampling": {"electron_barrier_ev": 0.243, "hole_barrier_ev": 0.23, "insulator_gap_ev": 0.192, "density_g_cm3": 0.033, "optical_permittivity": 0.02}, "standard_deviation_between_stacks_ev": 0.638, "with_the_glass_edges_from": {"r2scan": {"electron_barrier_ev": 2.736, "hole_barrier_ev": 1.662}, "hse06": {"electron_barrier_ev": 2.966, "hole_barrier_ev": 2.552}, "dielectric_dependent_pbe0_at_rest": {"electron_barrier_ev": 4.058, "hole_barrier_ev": 4.407}}, "partly_crystallised_but_counted_with_the_rest": {"stacks": "0 of 10", "cells_of_the_glass": "0 of 6"}, "definitions": "The barrier for holes is the channel's valence edge less the insulator's, and that for electrons is the insulator's conduction edge less the channel's. By our own rule, the glass's valence edge passes over one filled level for every 20 anions, which in oxides usually puts it 0.2 to 0.7 eV under the highest, and with nitrogen can put it further. Its conduction edge passes over up to as many empty levels that are spread over fewer than ten atoms.", "run_times": ["r²SCAN and HSE06 on the channel's crystal in our DFT code (8 atoms): 85 s on 16 vCPUs (Intel Xeon).", "melt, quench and vibrations of the glass with PET-MAD, 6 runs (117 atoms): 2,438 to 2,602 s each on 4 vCPUs (AMD EPYC).", "r²SCAN relaxation of the glass in our DFT code, 6 runs (117 atoms): 114 to 294 s each on 16 vCPUs (AMD EPYC, Intel Xeon).", "levels of the glass in our DFT code, once with HSE06 and twice with dielectric-dependent PBE0, 6 runs (117 atoms): 205 to 374 s each on 16 vCPUs (AMD EPYC, Intel Xeon).", "melt and quench of the insulator on the channel with PET-MAD, 10 runs (247 atoms): 461 to 1,534 s each on 16 vCPUs (AMD EPYC, Intel Xeon).", "r²SCAN relaxation of the stack in our DFT code, 10 runs (247 atoms): 119 to 558 s each on 16 vCPUs (AMD EPYC, Intel Xeon)."]}